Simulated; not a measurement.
{"formula": "AcMn2SnO6", "space_group": "P1", "property": "effective masses", "method": {"name": "r²SCAN+U without spin–orbit coupling or phonons, as the bare bands' conductivity masses, averaged over each edge's carriers at 300 K", "program": "The DFT code and BoltzTraP2 26.3.1"}, "notes": ["A carrier's mass is the harmonic mean over directions.", "The distance to the next band is the least at one k-point, among the states within 0.1 eV of the edge.", "The moments are held in their order, which a real crystal may have lost at 300 K. Another order, even of nearly the same energy, can halve or double a heavy mass.", "These masses can depend strongly on the U, and with the same U two codes differed by a quarter in one of our tests. Real carriers in such a crystal may hop as small polarons, which are left out.", "The remaining notes are on the crystal's structure and ground state.", "In our tests on oxides, the gap in r²SCAN with a U missed measured ones by 0.5 eV on average, and was about as often too wide as too narrow.", "r²SCAN+U can choose the wrong magnetic order, or give one to a crystal that really has none."], "caution": "Some of these results are doubtful; see the notes after them.", "structure": {"cell": {"a": 5.395, "b": 5.483, "c": 5.827, "alpha": 62.27, "beta": 89.67, "gamma": 61.85}, "sites": [["Mn", "1a", 0, 0, 0], ["Mn", "1a", 0.4945, 0.0245, 0.449], ["Ac", "1a", 0.2298, 0.5427, 0.6704], ["Sn", "1a", 0.7014, 0.6059, 0.0771], ["O", "1a", 0.0939, 0.1458, 0.2339], ["O", "1a", 0.2879, 0.0231, 0.8013], ["O", "1a", 0.43, 0.4829, 0.274], ["O", "1a", 0.684, 0.5121, 0.7714], ["O", "1a", 0.7888, 0.8279, 0.2505], ["O", "1a", 0.8467, 0.8903, 0.7965]], "relaxed_in": "r²SCAN+U (U = 1.7 eV on Mn)", "starting_structure": "a calculated one from the Alexandria database"}, "values": {"electron_mass_mₑ": 6.6, "electron_masses_by_direction_mₑ": {"at 9° from c": 4.8, "at 9° from a": 5.0, "at 4° from the normal to the ac plane": 21}, "electron_density_of_states_mass_mₑ": 7.5, "effective_density_of_conduction_states_at_300_K_per_cm3": 5.1e+20, "distance_to_the_next_conduction_band_of_its_spin_eV": 1.4, "hole_mass_mₑ": 6.9, "hole_masses_by_direction_mₑ": {"at 15° from the normal to the ac plane": 5.4, "at 10° from c": 6.7, "at 17° from a": 9.9}, "hole_density_of_states_mass_mₑ": 9.1, "effective_density_of_valence_states_at_300_K_per_cm3": 6.9e+20, "distance_to_the_next_valence_band_of_its_spin_eV": 0.13}, "ground_state": {"method": "r²SCAN+U", "program": "dft", "energy_above_hull_meV_per_atom": 93, "magnetic_order": "antiferromagnetic"}, "notes_on_the_results": {"notes": ["The gap of these bands, 1.44 eV, is well under HSE06's, 2.60, but HSE06 can overstate the gaps of such compounds, so either may be the nearer.", "The magnetic cell is twice as large as the crystal's primitive cell. That folds the bands, so the next band can be the same one, brought from another wavevector."], "on_the_method": {"known_error": "We have no test on magnets or on bands as narrow as its electrons' and holes', whose masses depend strongly on the functional and the U, and whose real carriers often hop as small polarons."}}, "run_times": {"this_property": ["r²SCAN+U single point with band energies, 6 runs (20 atoms, 196 k-points, spin-polarised): from 4.4 min (bands at 106 k-points) to 7.0 min (bands at 320 k-points) on 16 vCPUs (Intel Xeon), summing to 33 min.", "BoltzTraP2, band interpolation and Boltzmann transport (20 atoms, 8 bands, 487 irreducible k-points): 8 s on 4 vCPUs (Intel Xeon).", "Together these used 8.7 vCPU-hours."]}}